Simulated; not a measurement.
{"formula": "Mg3Au2Zn3", "space_group": "Cmcm", "property": "Bader charges", "method": {"name": "r²SCAN, with Bader's analysis of the density", "program": "our DFT code", "known_error": "In our tests on over 100 crystals, our DFT code's and VASP's mean charges of an element differed by 0.01 e in the median, and by about 0.3 e at most, in perchlorates, where our DFT code's match a calculation with all the electrons."}, "notes": ["Sites are numbered by element in the order of the structure's list, and are given only where an element's atoms differ by 0.05 e or more.", "A Bader charge is not an oxidation state: in a salt it's usually smaller, and in an alloy it also counts how the atoms share the space.", "Our own script averages the atoms' charges, and gives any maximum of the density on a bond between two like atoms of a non-metal or metalloid to those atoms.", "Electrons between the atoms, as in an electride, count as an atom's unless the density has a maximum there.", "The values leave out spin–orbit coupling."], "structure": {"cell": {"a": 3.181, "b": 10.209, "c": 17.127}, "sites": [["Mg", "4c", 0, 0.1491, 0.25], ["Mg", "8f", 0, 0.4653, 0.1183], ["Au", "8f", 0, 0.2612, 0.6227], ["Zn", "4c", 0, 0.8809, 0.25], ["Zn", "8f", 0, 0.1314, 0.014]], "relaxed_in": "r²SCAN", "starting_structure": "a calculated one from the Alexandria database"}, "values": {"mean_charges_e": {"Mg": 1.56, "Au": -1.73, "Zn": -0.41}, "charges_of_unlike_sites_e": {"Zn1": -0.95, "Zn2": -0.14}, "mean_basin_volumes_Å3": {"Mg": 6.5, "Au": 29.4, "Zn": 20.3}}, "ground_state": {"method": "r²SCAN", "program": "our DFT code", "energy_above_hull_meV_per_atom": 62, "magnetic_order": "none"}, "run_times": {"this_property": ["Our DFT code, r²SCAN single point with Bader charges (16 atoms, 300 k-points): 23 s on 16 vCPUs (AMD EPYC)."]}}